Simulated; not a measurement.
{"material": "amorphous SiO₂/largely crystalline HfO₂ with an oxide layer of 75% Pm and 25% W", "family": "dipole layers between amorphous silica and largely crystalline hafnia", "design": {"dopant": "W", "codopant": "Pm", "share": 75}, "added_cations_1e14_per_cm2": {"Pm": 5.44, "W": 1.81}, "method": "Learned potentials made this structure. NEP89 quenched the two films, and PET-MAD relaxed them, and then, with every mass set to 25 u, melted the middle of the stack at 5000 K, held it at 3200 K for 4.5 ps, cooled it to 1400 K in 9 ps and then to 100 K, and relaxed it. r²SCAN in our DFT code at 500 eV (PAW, Γ point, dipole correction) then relaxed it for up to 12 steps, towards 0.12 eV/Å. Atoms tagged 0 stayed where the potentials put them, and those tagged 2 moved as one body. The undoped stacks' and crystalline oxides' values were calculated beforehand in our DFT code, with the same PAW files. A threshold shift is the vacuum step of a blank, which is the same stack with a layer of HfO₂, less this stack's. The learned potential is poor for open 4f shells, so it melted La in place of Pm, and only the DFT relaxation tells the two apart. There Pm is trivalent, with its 4f electrons held in the core, so their levels are left out of the gap.", "check_against_measurements": "This method missed its check: for six elements, differences between mean shifts were 0.32 V off, where 0.25 was allowed and predicting no change gives 0.44. That supports a large change's direction, and not its size. The other quantities are unchecked. No measured shift was compared for Pm. No measured shift was compared for W.", "limits": "There is no silicon channel, gate metal or fixed charge, and the layer was put at the interface by hand. The potentials have no explicit long-range electrostatics. PET-MAD's energies favour large dipoles more than r²SCAN's do, so it probably exaggerates differences between layers. The slab's free faces can set its gap. The melt's height is fixed by an assumed volume for each oxide, which the added thickness mostly repeats.", "note": "This is one small glass. Its step scatters from glass to glass by 0.6 to 1.2 V, depending on the layer, so only the mean of many is a prediction. A state's shares are as our DFT code divides it among the atoms, and another division would give other shares.", "caution": "Some of these results are doubtful; see the notes after them.", "zero_of_the_shifts": "The blank only adds HfO₂ to HfO₂, which should shift nothing, yet its vacuum step lies 0.26 ± 0.05 V from that of the stack with no layer, for an unknown cause. So the zero of these shifts is unsure by about that much, and those from the blank were mostly more negative than the measured ones.", "threshold_shift_of_all_cells_V": {"mean": -0.418, "standard_error": 0.075, "cells": 128, "mean_from_the_stack_with_no_layer": -0.153}, "r2SCAN": {"vacuum_step_hafnia_less_silica_eV": -0.767, "slab_gap_eV": 3.788, "highest_filled_state_shares": {"O": 0.95, "Si": 0.02, "Hf": 0.02, "Pm": 0.01, "W": 0.0}, "lowest_empty_state_shares": {"O": 0.39, "Si": 0.0, "Hf": 0.08, "Pm": 0.03, "W": 0.5}, "threshold_shift_V": -1.01, "largest_force_left_eV_per_angstrom": 0.097, "dopants": {"Pm": {"effective_coordination_number": 4.79, "oxygen_bond_angstrom": 2.336, "share_of_its_oxygens_on_Si": 0.54, "share_of_its_oxygens_on_Hf": 0.36}, "W": {"effective_coordination_number": 4.0, "oxygen_bond_angstrom": 1.792, "share_of_its_oxygens_on_Si": 0.0, "share_of_its_oxygens_on_Hf": 0.5}}, "Si_O_Si_bridges": 39, "oxygens_on_one_Si": 18, "O_O_bonds": 0}, "structure_from_the_learned_potentials": {"cell_angstrom": [10.5, 10.5, 30.0], "elements": "O O Si O Si Si Si O O O O Si O O O O O O O Si O Si O Si O Si Si O O Si O Si O O O O O Si O O Si O Si Si O O Si O O O O Si Si O O O Si O Si O O O O O O O O Si O Si Si O O O O O Hf O O Hf Hf Hf O O Hf O O O O O Hf O O Hf Hf Hf Hf O O O O O Hf O Hf O O O Hf O O O O O O O Hf Hf Hf Hf Hf O Hf Hf O O O O O O Hf O O Hf O O O Hf O O Hf O O O O Pm O O O Pm O O O O Pm O W Pm W O O Pm O Pm O O O", "tags": "10101110010010010110101010010010010000111011101000000100111001110110001011212111111121122221121212111121122121122222111111212111111121111221111111111111111111111111111", "positions_angstrom": [[3.548, 1.487, 9.986], [4.858, 1.587, 7.564], [5.035, 6.995, 9.442], [4.294, 5.002, 6.643], [2.57, 1.776, 11.322], [3.832, 3.143, 15.573], [2.705, 6.975, 14.005], [9.667, 4.363, 6.047], [8.791, 8.791, 8.19], [4.979, 4.523, 12.679], [9.619, 6.216, 7.71], [8.195, 3.984, 6.668], [3.028, 0.813, 12.458], [8.882, 0.385, 5.096], [7.023, 5.058, 6.312], [2.91, 3.403, 11.529], [2.601, 3.229, 5.831], [5.365, 3.612, 15.83], [0.969, 1.589, 10.878], [2.325, 1.642, 5.932], [3.145, 3.347, 14.103], [7.65, 1.052, 5.942], [5.661, 8.744, 12.597], [9.894, 7.629, 8.447], [6.933, 10.433, 10.948], [5.708, 5.776, 6.9], [1.197, 8.036, 6.171], [10.237, 7.173, 12.526], [0.794, 8.129, 7.768], [0.125, 5.529, 6.617], [5.925, 8.226, 9.961], [8.999, 10.402, 8.196], [2.305, 1.253, 7.535], [2.54, 5.666, 13.048], [0.942, 1.291, 5.189], [7.701, 0.554, 7.494], [5.988, 5.991, 8.487], [3.509, 1.893, 8.442], [7.123, 2.562, 11.259], [8.014, 8.13, 11.588], [3.385, 4.302, 12.869], [0.524, 9.231, 5.318], [6.575, 8.868, 11.314], [7.407, 1.107, 11.991], [0.33, 9.633, 11.736], [8.339, 3.732, 8.265], [8.841, 6.845, 17.199], [3.242, 3.494, 8.451], [4.696, 9.592, 7.008], [5.389, 7.23, 6.238], [7.774, 2.646, 5.889], [4.857, 0.524, 6.307], [4.173, 8.086, 6.915], [8.509, 5.528, 11.161], [3.883, 7.493, 8.409], [3.593, 0.827, 5.323], [10.26, 0.481, 11.103], [4.198, 7.209, 14.523], [9.138, 6.998, 11.332], [1.544, 5.079, 7.277], [6.196, 0.616, 5.408], [2.133, 8.265, 13.121], [4.457, 6.022, 10.542], [10.026, 7.352, 10.008], [0.556, 6.672, 5.55], [9.48, 0.412, 9.666], [10.354, 3.635, 12.735], [10.387, 0.167, 5.676], [2.803, 8.039, 6.055], [2.924, 4.26, 7.046], [0.516, 8.54, 12.951], [10.269, 0.291, 7.286], [6.691, 3.814, 18.325], [8.378, 0.897, 22.081], [5.976, 4.511, 23.08], [10.039, 9.68, 20.152], [1.701, 6.257, 24.057], [4.883, 6.258, 21.533], [3.061, 4.588, 20.24], [1.744, 6.268, 19.959], [1.528, 5.524, 16.865], [5.298, 9.968, 19.541], [3.435, 0.585, 20.064], [8.362, 7.996, 22.112], [9.386, 1.009, 23.835], [4.893, 9.724, 21.606], [4.963, 2.769, 21.565], [5.974, 1.011, 23.088], [8.172, 2.758, 24.182], [3.031, 8.009, 24.019], [6.864, 6.263, 22.462], [4.197, 2.346, 17.915], [10.317, 3.452, 20.372], [1.702, 9.755, 24.061], [3.855, 7.964, 22.182], [6.865, 2.76, 22.463], [1.683, 3.017, 19.758], [8.17, 6.253, 24.178], [2.588, 8.079, 20.447], [7.148, 9.511, 20.432], [1.724, 6.949, 15.308], [2.671, 6.665, 18.14], [9.388, 4.509, 23.822], [1.45, 2.03, 18.009], [10.248, 1.332, 16.884], [3.027, 1.007, 24.008], [10.45, 2.751, 23.119], [0.094, 4.636, 15.516], [6.865, 9.761, 22.466], [8.449, 4.764, 22.1], [2.431, 6.214, 22.156], [8.17, 9.755, 24.188], [10.449, 6.256, 23.122], [10.448, 9.755, 23.13], [5.974, 8.011, 23.089], [0.662, 4.504, 24.895], [3.94, 4.467, 22.199], [3.919, 1.066, 22.161], [8.751, 8.167, 20.069], [8.762, 4.773, 19.932], [2.904, 0.695, 17.21], [8.184, 7.962, 18.197], [9.387, 8.009, 23.831], [0.9, 8.92, 16.211], [3.029, 4.511, 24.007], [5.124, 8.073, 18.908], [1.298, 0.51, 15.916], [2.457, 9.835, 22.212], [8.757, 5.422, 18.009], [9.131, 1.673, 18.47], [4.535, 8.231, 16.85], [7.81, 2.946, 20.632], [0.661, 1.009, 24.904], [9.374, 1.541, 20.369], [3.784, 1.494, 15.564], [7.331, 6.229, 20.373], [1.068, 4.72, 18.661], [1.7, 2.756, 24.055], [0.66, 8.003, 24.902], [4.585, 10.171, 17.681], [1.601, 9.902, 20.155], [9.621, 9.971, 16.713], [0.901, 1.276, 20.587], [2.522, 2.768, 22.133], [2.844, 4.143, 16.428], [7.864, 9.797, 15.163], [8.104, 6.962, 15.76], [9.462, 2.074, 15.15], [5.845, 9.012, 15.623], [5.257, 5.724, 18.988], [6.929, 1.35, 16.47], [10.422, 9.053, 14.354], [6.87, 0.749, 13.45], [10.201, 6.556, 20.177], [9.156, 3.545, 10.432], [8.042, 4.369, 14.109], [9.636, 3.702, 14.343], [6.181, 5.778, 14.87], [6.016, 2.289, 17.682], [1.651, 9.694, 18.175], [9.103, 1.159, 12.024], [5.319, 3.999, 10.516], [2.967, 9.214, 15.951], [4.282, 10.045, 13.907], [6.288, 1.21, 19.116], [5.317, 6.361, 16.875], [10.477, 7.2, 17.086]]}, "structure_after_r2SCAN": {"cell_angstrom": [10.5, 10.5, 30.0], "elements": "O O Si O Si Si Si O O O O Si O O O O O O O Si O Si O Si O Si Si O O Si O Si O O O O O Si O O Si O Si Si O O Si O O O O Si Si O O O Si O Si O O O O O O O O Si O Si Si O O O O O Hf O O Hf Hf Hf O O Hf O O O O O Hf O O Hf Hf Hf Hf O O O O O Hf O Hf O O O Hf O O O O O O O Hf Hf Hf Hf Hf O Hf Hf O O O O O O Hf O O Hf O O O Hf O O Hf O O O O Pm O O O Pm O O O O Pm O W Pm W O O Pm O Pm O O O", "tags": "10101110010010010110101010010010010000111011101000000100111001110110001011212111111121122221121212111121122121122222111111212111111121111221111111111111111111111111111", "positions_angstrom": [[3.497, 1.515, 9.998], [4.858, 1.587, 7.564], [5.038, 6.988, 9.44], [4.294, 5.002, 6.643], [2.47, 1.741, 11.313], [3.246, 3.013, 15.603], [2.286, 6.886, 14.071], [9.667, 4.363, 6.047], [8.791, 8.791, 8.19], [4.622, 4.528, 12.873], [9.619, 6.216, 7.71], [8.195, 3.984, 6.668], [2.93, 0.781, 12.445], [8.882, 0.385, 5.096], [7.023, 5.058, 6.312], [2.745, 3.386, 11.529], [2.601, 3.229, 5.831], [4.754, 3.537, 15.923], [0.882, 1.583, 10.888], [2.325, 1.642, 5.932], [2.669, 3.269, 14.096], [7.65, 1.052, 5.942], [5.401, 8.953, 12.551], [9.894, 7.629, 8.447], [6.809, 10.511, 10.91], [5.708, 5.776, 6.9], [1.197, 8.036, 6.171], [9.978, 7.16, 12.512], [0.794, 8.129, 7.768], [0.125, 5.529, 6.617], [5.826, 8.289, 9.945], [8.999, 10.402, 8.196], [2.305, 1.253, 7.535], [2.163, 5.621, 13.046], [0.942, 1.291, 5.189], [7.701, 0.554, 7.494], [5.988, 5.991, 8.487], [3.509, 1.893, 8.442], [6.912, 2.662, 11.166], [7.817, 8.196, 11.594], [3.028, 4.266, 12.935], [0.524, 9.231, 5.318], [6.395, 8.968, 11.312], [7.258, 1.218, 11.901], [0.082, 9.695, 11.835], [8.339, 3.732, 8.265], [8.255, 6.638, 17.213], [3.242, 3.494, 8.451], [4.696, 9.592, 7.008], [5.389, 7.23, 6.238], [7.774, 2.646, 5.889], [4.857, 0.524, 6.307], [4.173, 8.086, 6.915], [8.258, 5.596, 11.064], [3.883, 7.493, 8.409], [3.593, 0.827, 5.323], [10.127, 0.538, 11.108], [3.801, 7.174, 14.512], [8.913, 7.041, 11.285], [1.544, 5.079, 7.277], [6.196, 0.616, 5.408], [1.786, 8.242, 13.219], [4.463, 6.049, 10.57], [9.907, 7.382, 10.022], [0.556, 6.672, 5.55], [9.435, 0.404, 9.655], [9.839, 3.674, 12.799], [10.387, 0.167, 5.676], [2.803, 8.039, 6.055], [2.924, 4.26, 7.046], [0.164, 8.543, 12.998], [10.269, 0.291, 7.286], [5.966, 3.822, 18.526], [7.666, 0.733, 22.109], [5.254, 4.36, 23.104], [9.374, 9.498, 20.172], [0.979, 6.106, 24.081], [4.161, 6.118, 21.545], [2.376, 4.438, 20.291], [1.026, 6.105, 20.027], [0.941, 5.39, 16.923], [4.642, 9.873, 19.588], [2.763, 0.438, 20.081], [7.639, 7.834, 22.133], [8.664, 0.857, 23.859], [4.186, 9.578, 21.64], [4.245, 2.614, 21.599], [5.252, 0.859, 23.112], [7.45, 2.607, 24.206], [2.309, 7.858, 24.043], [6.142, 6.112, 22.486], [3.589, 2.267, 17.973], [9.586, 3.312, 20.388], [0.979, 9.603, 24.085], [3.134, 7.826, 22.212], [6.142, 2.608, 22.487], [0.977, 2.887, 19.835], [7.448, 6.102, 24.202], [1.871, 7.926, 20.484], [6.466, 9.386, 20.46], [1.294, 6.779, 15.346], [2.064, 6.451, 18.263], [8.666, 4.358, 23.846], [0.873, 1.88, 18.089], [9.714, 1.235, 16.944], [2.305, 0.855, 24.032], [9.728, 2.599, 23.143], [-0.536, 4.559, 15.582], [6.142, 9.609, 22.49], [7.711, 4.608, 22.124], [1.711, 6.06, 22.187], [7.448, 9.603, 24.212], [9.727, 6.105, 23.146], [9.726, 9.603, 23.154], [5.252, 7.859, 23.113], [-0.061, 4.352, 24.919], [3.232, 4.319, 22.232], [3.204, 0.916, 22.198], [8.072, 7.996, 20.089], [7.967, 4.582, 19.936], [2.336, 0.59, 17.251], [7.606, 7.777, 18.195], [8.664, 7.858, 23.855], [0.325, 8.813, 16.261], [2.307, 4.359, 24.031], [4.476, 8.005, 18.926], [0.751, 0.396, 15.972], [1.746, 9.69, 22.237], [8.187, 5.222, 18.04], [8.509, 1.514, 18.492], [4.105, 8.225, 16.81], [7.099, 2.761, 20.676], [-0.061, 0.858, 24.928], [8.68, 1.383, 20.397], [3.212, 1.374, 15.592], [6.581, 6.084, 20.375], [0.414, 4.558, 18.688], [0.978, 2.604, 24.079], [-0.062, 7.852, 24.926], [4.054, 10.124, 17.699], [0.914, 9.756, 20.172], [9.035, 9.898, 16.682], [0.2, 1.123, 20.62], [1.796, 2.621, 22.153], [2.189, 3.952, 16.434], [7.245, 10.201, 15.22], [7.494, 6.613, 15.799], [8.953, 1.957, 15.18], [5.339, 9.13, 15.566], [4.473, 5.728, 19.04], [6.36, 1.413, 16.544], [10.008, 9.002, 14.376], [6.79, 0.972, 13.391], [9.488, 6.421, 20.207], [8.902, 3.617, 10.448], [7.442, 4.216, 14.173], [9.066, 3.613, 14.384], [5.645, 5.565, 15.026], [5.394, 2.272, 17.799], [1.036, 9.568, 18.19], [8.942, 1.334, 11.882], [5.029, 3.99, 10.753], [2.443, 9.078, 15.995], [3.744, 9.743, 13.884], [5.666, 1.133, 19.17], [4.718, 6.309, 16.927], [9.887, 7.049, 17.057]]}, "notes_on_the_results": {"known_limit": "Where our DFT code holds a lanthanide's 4f shell in the core, it uses pslibrary's PAW files with an added f projector. That projector was set by agreement with VASP, so a repeat in VASP isn't wholly independent. "}, "run_times": ["melt and quench of 2 cells with the learned potential PET-MAD, 64 runs (167 atoms): 3,200 to 5,192 s each on 4 vCPUs (AMD EPYC, Intel Xeon).", "r²SCAN relaxation in our DFT code, 128 runs (167 atoms): 168 to 844 s each on 16 vCPUs (AMD EPYC, Intel Xeon).", "HSE06 single point in our DFT code, 4 runs (167 atoms): 476 to 1,114 s each on 16 vCPUs (AMD EPYC, Intel Xeon)."]}